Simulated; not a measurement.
{"series": "Reduction of W(VI) with only water's ligands, at a net charge of q, to W(V), with a proton for each electron", "what_changes": "the net charge q, by protons", "about": "These values are gathered from the members' own records, and the series may have further members that aren't given here. A pair of members is compared in the methods that have both. The methods disagree on it if two put it in opposite orders, each by more than any stated margin, and it's otherwise too close to tell if one is within that margin. Signs are counted likewise. A percentage is null where the mean size is within the margin. Agreement between methods doesn't show that they're right.", "quantities": [{"quantity": "standard potential against the hydrogen electrode, in V, with 12 outer waters", "methods_and_checks": ["Single points in def2-TZVPD and SMD water, with any CCSD(T) in a local approximation (DLPNO) and near its basis limit, on B3LYP-D4's structures and vibrations of the lowest forms that a learned potential proposed, at 25 °C. Any CCSD(T) has ωB97M-V's outer waters. All methods share their arrangements, which scatter by about 6 kJ/mol a solute, so small differences between members may be chance. Against 76 potentials that were measured, or follow from measured constants, ωB97M-V's values with 12 outer waters were 0.20 V off on average (34% of their mean size), with a mean error of +0.12. The other methods' average misses were: PBE0-D3(BJ) 0.19, r²SCAN-D4 0.31, CCSD(T) 0.08 (on 12). Between like-charged cases that differ only in the ion or the ligand, the 104 changes were off by 35% of their measured mean size, and 96% of the 83 of 0.2 V or more had the right sign. Within one oxidation state, the 46 changes were off by 14% of their measured mean size, and 100% of the 35 of 0.2 V or more had the right sign. The check of ωB97M-V, whose marks were 0.3 V, 50% and 85%, was passed."], "members": [{"member": "q = +2", "note": "[WO(OH)₂(H₂O)₃]²⁺ + H⁺ + e⁻ ⇌ [WO(OH)(H₂O)₄]²⁺.", "ωB97M-V": 0.06, "PBE0-D3(BJ)": -0.07, "r²SCAN-D4": -0.42}, {"member": "q = +1", "note": "[WO₂(OH)(H₂O)₃]⁺ + H⁺ + e⁻ ⇌ [WO(OH)₂(H₂O)₃]⁺.", "ωB97M-V": -0.3, "PBE0-D3(BJ)": -0.43, "r²SCAN-D4": -0.73}, {"member": "q = 0", "note": "[WO₂(OH)₂(H₂O)₂] + H⁺ + e⁻ ⇌ [WO(OH)₃(H₂O)₂].", "ωB97M-V": -0.35, "PBE0-D3(BJ)": -0.46, "r²SCAN-D4": -0.75}, {"member": "q = −1", "note": "[WO₃(OH)]⁻ + 2 H₂O + H⁺ + e⁻ ⇌ [WO(OH)₄(H₂O)]⁻.", "ωB97M-V": -0.41, "PBE0-D3(BJ)": -0.76, "r²SCAN-D4": -0.85}, {"member": "q = −2", "note": "[WO₄]²⁻ + 2 H₂O + H⁺ + e⁻ ⇌ [WO(OH)₅]²⁻.", "ωB97M-V": -0.81, "PBE0-D3(BJ)": -1.17, "r²SCAN-D4": -1.25}], "agreement": {"margin": 0.05, "all methods": {"on_each_member's_sign": {"agree": 4, "disagree": 1}, "on_each_pair's_order": {"agree": 9, "disagree": 0, "too_close_to_tell": 1}}, "PBE0-D3(BJ) against ωB97M-V": {"on_each_member's_sign": {"agree": 4, "disagree": 1}, "on_each_pair's_order": {"agree": 9, "disagree": 0, "too_close_to_tell": 1}, "mean_difference": -0.216, "mean_absolute_difference_as_percent_of_the_mean_size": 56.0, "mean_absolute_difference_in_changes_between_members_as_percent_of_their_mean_size": 38.9}, "r²SCAN-D4 against ωB97M-V": {"on_each_member's_sign": {"agree": 4, "disagree": 1}, "on_each_pair's_order": {"agree": 9, "disagree": 0, "too_close_to_tell": 1}, "mean_difference": -0.438, "mean_absolute_difference_as_percent_of_the_mean_size": 113.5, "mean_absolute_difference_in_changes_between_members_as_percent_of_their_mean_size": 9.2}}}, {"quantity": "standard potential against the hydrogen electrode, in V, with no outer waters", "methods_and_checks": ["Single points in def2-TZVPD and SMD water, with any CCSD(T) in a local approximation (DLPNO) and near its basis limit, on B3LYP-D4's structures and vibrations of the lowest forms that a learned potential proposed, at 25 °C. Each species' form was chosen by ωB97M-V, allowing for outer waters, and so needn't be its lowest without them, or in another method. Against 76 potentials that were measured, or follow from measured constants, ωB97M-V's values with no outer waters were 0.47 V off on average (83% of their mean size), with a mean error of +0.43. The other methods' average misses were: PBE0-D3(BJ) 0.36, r²SCAN-D4 0.27, LC-ωPBE-D3(BJ) 0.44, CCSD(T) 0.29 (on 12). Between like-charged cases that differ only in the ion or the ligand, the 104 changes were off by 29% of their measured mean size, and 99% of the 83 of 0.2 V or more had the right sign. Within one oxidation state, the 46 changes were off by 18% of their measured mean size, and 100% of the 35 of 0.2 V or more had the right sign. The check of ωB97M-V, whose marks were 0.3 V, 50% and 85%, was missed."], "members": [{"member": "q = +2", "note": "[WO(OH)₂(H₂O)₃]²⁺ + H⁺ + e⁻ ⇌ [WO(OH)(H₂O)₄]²⁺.", "ωB97M-V": 0.15, "PBE0-D3(BJ)": 0.05, "r²SCAN-D4": -0.27, "LC-ωPBE-D3(BJ)": 0.23}, {"member": "q = +1", "note": "[WO₂(OH)(H₂O)₃]⁺ + H⁺ + e⁻ ⇌ [WO(OH)₂(H₂O)₃]⁺.", "ωB97M-V": -0.21, "PBE0-D3(BJ)": -0.3, "r²SCAN-D4": -0.58, "LC-ωPBE-D3(BJ)": -0.13}, {"member": "q = 0", "note": "[WO₂(OH)₂(H₂O)₂] + H⁺ + e⁻ ⇌ [WO(OH)₃(H₂O)₂].", "ωB97M-V": -0.49, "PBE0-D3(BJ)": -0.6, "r²SCAN-D4": -0.89, "LC-ωPBE-D3(BJ)": -0.42}, {"member": "q = −1", "note": "[WO₃(OH)]⁻ + 2 H₂O + H⁺ + e⁻ ⇌ [WO(OH)₄(H₂O)]⁻.", "ωB97M-V": -0.64, "PBE0-D3(BJ)": -0.85, "r²SCAN-D4": -1.0, "LC-ωPBE-D3(BJ)": -0.61}, {"member": "q = −2", "note": "[WO₄]²⁻ + 2 H₂O + H⁺ + e⁻ ⇌ [WO(OH)₅]²⁻.", "ωB97M-V": -1.07, "PBE0-D3(BJ)": -1.33, "r²SCAN-D4": -1.47, "LC-ωPBE-D3(BJ)": -1.05}], "agreement": {"margin": 0.05, "all methods": {"on_each_member's_sign": {"agree": 4, "disagree": 1}, "on_each_pair's_order": {"agree": 10, "disagree": 0}}, "PBE0-D3(BJ) against ωB97M-V": {"on_each_member's_sign": {"agree": 4, "disagree": 0, "too_close_to_tell": 1}, "on_each_pair's_order": {"agree": 10, "disagree": 0}, "mean_difference": -0.154, "mean_absolute_difference_as_percent_of_the_mean_size": 30.1, "mean_absolute_difference_in_changes_between_members_as_percent_of_their_mean_size": 15.7}, "r²SCAN-D4 against ωB97M-V": {"on_each_member's_sign": {"agree": 4, "disagree": 1}, "on_each_pair's_order": {"agree": 10, "disagree": 0}, "mean_difference": -0.39, "mean_absolute_difference_as_percent_of_the_mean_size": 76.2, "mean_absolute_difference_in_changes_between_members_as_percent_of_their_mean_size": 5.2}, "LC-ωPBE-D3(BJ) against ωB97M-V": {"on_each_member's_sign": {"agree": 5, "disagree": 0}, "on_each_pair's_order": {"agree": 10, "disagree": 0}, "mean_difference": 0.056, "mean_absolute_difference_as_percent_of_the_mean_size": 10.9, "mean_absolute_difference_in_changes_between_members_as_percent_of_their_mean_size": 5.9}}}]}